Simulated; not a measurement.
{"formula": "CaIrF6", "space_group": "Fm-3m", "property": "band gap", "method": {"name": "HSE06, without phonons or spin–orbit coupling", "program": "Our DFT code (and our DFT code for the ground state's spin–orbit coupling)", "known_error": "In our one test on a magnet of a 4d or 5d metal HSE06's gap was about 2 eV wider than the measured one, and in 44 magnetic insulators of 3d metals it missed by 0.7 eV on average."}, "notes": ["Spin–orbit coupling, which is left out, may change this gap.", "An atomic sphere holds only a third to three quarters of a 4d or 5d ion's spin.", "The remaining notes are on the crystal's structure and ground state.", "r²SCAN can choose the wrong magnetic order, or give one to a crystal that really has none."], "caution": "The crystal's structure or ground state is in some doubt; see the notes after the results.", "values": {"band_gap_eV": 1.99, "gap_type": "direct", "valence_top_at": "X", "conduction_bottom_at": "X", "least_direct_gap_eV": 1.99, "band_gap_with_spin_orbit_eV": null, "sizes_of_the_largest_moments_within_atomic_spheres_μB": {"Ir": 0.54}}, "structure": {"cell": {"a": 8.355}, "sites": [["Ca", "4a", 0, 0, 0], ["Ir", "4b", 0.5, 0.5, 0.5], ["F", "24e", 0.2681, 0, 0]], "relaxed_in": "r²SCAN", "starting_structure": "a calculated one from the Alexandria database"}, "ground_state": {"method": "r²SCAN", "program": "Our DFT code, and our DFT code for spin–orbit coupling, in r²SCAN's locally collinear form", "energy_above_hull_meV_per_atom": 14, "band_gap_eV": 0.36, "band_gap_with_spin_orbit_eV": 0.58, "magnetic_order": "ferromagnetic", "kind_of_order_is_decided_in_this_method": false}, "repeats": [{"of": "relaxation and ground state", "report": ["Where the record gives no value, any figure that this repeat has for it isn't a value either.", "VASP relaxed CaIrF₆ again in r²SCAN, from our DFT code's structure but with its own starting spins, with VASP's own PAW files and energies of the elements. Our DFT code's values are in brackets.", "It has space group Fm-3m, with a = 8.352 Å (8.355 Å), and no atom shifted by more than 0.001 Å within the cell.", "Formation energy: −2.641 eV per atom (−2.629).", "Volume: 18.21 Å³ per atom (18.23).", "Gap in HSE06: 2.00 eV (1.99).", "Gap in r²SCAN: 0.38 eV (0.36).", "Net moment: 1.00 μB per formula unit (1.00).", "Largest site moment: 0.52 μB (0.51).", "Magnetism: undecided, since the lowest states are too close to rank with confidence. One has opposed spins and no net moment, and the results here are for another, which is ferromagnetic, with a net moment of 1.00 μB per formula unit (μ₀M = 0.080 T). The moments within atomic spheres, whose radii are about 0.4 of each atom's shortest bond and so grow with it, are Ir 0.52; F 0.06 and −0.01 μB.", "No state is clearly lower than this one, of those found from 12 collinear starts. On one structure close to the final one, rougher runs with fewer k-points give the states these energies in meV per Ir, by the share of Ir–Ir pairs that are opposed: parallel, 0; 2/3 at 5.91 Å, +9.0. With each relaxed and with the full k-points, the best other state lies 2.1 meV per Ir lower. That is within these runs' error, and here parallel spins are shown. In the rougher runs, an opposed order at +9.0 meV per Ir has a gap in r²SCAN that is 0.15 eV wider than parallel spins'.", "The written symmetry leaves electrons in a partly filled degenerate level, so strains that split it were tried too, and led to this state.", "Parallel spins gain 136 meV per Ir on leaving the crystal's symmetry, under which the electrons share a degenerate level's orbitals equally. That comes from filling some of those orbitals rather than others, together with the distortion, and mostly from the filling if the atoms hardly move.", "That distortion shifts atoms by up to 0.04 Å, which is averaged out in the structure above. Before that averaging, Ir has 6 F (4 at 1.92 and 2 at 1.97 Å)."], "run_times": {"this_calculation": ["The learned potential PET-OMat, finite-difference Hessian to precondition DFT's relaxation, 5 runs: from 10 s (8 atoms) to 14 s (32 atoms) on 4 vCPUs (AMD EPYC), summing to 57 s."]}}, {"of": "a hybrid functional", "report": ["Where the record gives no value, any figure that this repeat has for it isn't a value either.", "VASP repeated HSE06 on the ground state's structure, at the same band edges, and found a gap of 2.00 eV. It ran on a coarse k-mesh. Its gap is corrected by the change in our DFT code's from that mesh to a finer one, which is under 0.01 eV and is included in that figure.", "Moments in HSE06: Ir 0.54 (0.51 before) μB, with a net moment of 1.00 μB per formula unit."], "run_times": {"this_calculation": ["Our DFT code, HSE06 single point with band energies (8 atoms, 16 k-points, bands at 2 k-points, spin-polarised): 14 s on 16 vCPUs (AMD EPYC)."]}}], "notes_on_the_results": {"notes": ["Both edges belong to the minority spin.", "The conduction bands are as low at Γ, to within 0.01 eV.", "HSE06 with spin–orbit coupling isn't set up here for magnets. The change that the coupling makes in r²SCAN would leave a gap of 2.21 eV, but what it does to this partly filled shell there needn't hold in HSE06.", "The remaining notes are on the crystal's structure and ground state.", "The crystal lies 14 meV per atom above another structure of this formula, one built by analogy with a form of CaRhF₆, in space group R-3.", "The magnetic order is undecided, since the lowest states are too close to rank with confidence.", "The gap depends on the order: in r²SCAN and on the same k-points, another state, with opposed spins and no net moment, has a gap that is 0.08 eV wider.", "A distortion to a lower symmetry shifts atoms by up to 0.04 Å, which is averaged out in the structure that is given.", "In a run with spin–orbit coupling, the spin density nearly cancels within each atom and over the cell, but it doesn't vanish. The magnetic orders were compared without the coupling, which can change which is lowest.", "The two runs' gaps are 0.61 eV with the coupling and 0.39 eV without it, and the gap that is given adds that change to the ground state's own.", "With spin–orbit coupling, Ir's spin density can point many ways within each atom, and r²SCAN has no unique form for that. The run with it takes the locally collinear form, which follows the spin's direction at each point. The gap and Ir's spin can depend strongly on that choice, and on the code. The projected form, which is our DFT code's default and takes only the spin along one axis, tends to give narrower gaps, and the multicollinear form wider ones. None is known to be the most accurate."]}, "run_times": {"this_property": ["Our DFT code, HSE06 single point with band energies (8 atoms, 75 k-points, bands at 4 k-points, spin-polarised): 30 s on 16 vCPUs (AMD EPYC)."]}}